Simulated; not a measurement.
{"guest": "Mo", "face": "Al₃Ti(110)", "about": "Mo in place of Ti, from the face inwards. That bears on whether it gathers at the face of a growing film of Al3Ti, or is buried in it. The face was cut from the crystal with a = 3.83, c = 8.61 Å, with Al outermost.", "method": "Plane-wave PAW DFT in VASP 6.6.1, with its usual datasets at 450 eV. rev-vdW-DF2 made the structures, from the proposals of the learned potential PET-MAD. RPBE, BEEF-vdW and r²SCAN+rVV10 are single points on those, with all lengths scaled to each one's own lattice. The face is an ideal one, in a small cell with no other defect, and energies are electronic unless they say otherwise. The slab is Al42Ti12, 10.8 Å thick with its lowest 18 atoms held, in a cell of 0.70 nm² by 24.3 Å. Its k-mesh is 3×3 for structures and 4×4 shifted for energies, which are extrapolated from a Gaussian smearing of 0.2 eV, and have a dipole correction. The slab's runs have no spin, and each state was tested for a magnet from one start in rev-vdW-DF2. Against rev-vdW-DF2's, lengths are +1.0% in RPBE, +0.1% in BEEF-vdW, -0.4% in r²SCAN+rVV10. The guest is counted from solid Mo, and the atom that it replaces from solid Ti, which needn't be in equilibrium with this compound.", "search": "One Ti atom was replaced in each of 2 of its planes. At each site, PET-MAD relaxed 32 starts up to 1.5 Å off the site, and DFT the lowest one or two that stayed within 2.4 Å of it and left the other atoms on theirs. Any structure in which whole planes of the film had slid was set aside, even if lower, since these values are for the unfaulted film. The guest may be lower between the atoms, on top of the face, or where a neighbour has filled the site, none of which is sought here, and nor is any barrier.", "known_errors": ["Our check against measurements, mostly quoted ones, had only lone atoms in pure metals, with no halogen and only two on a lattice site. It added the interstitials' zero-point energies. For the deepest H's energy against the enthalpy of solution in the bulk, in 14 cases (H), rev-vdW-DF2 was off by a mean 0.11 eV (24% of their mean size), and by 21% in the changes between them, which met our mark. The first figure is 42% in RPBE, 52% in BEEF-vdW and 23% in r²SCAN+rVV10. For the face's state against the deepest, beside the enthalpy of segregation, in 15 cases (C, S, Si and H), rev-vdW-DF2 was off by a mean 0.29 eV (23% of their mean size), and by 56% in the changes between them, which missed our mark. The first figure is 25% in RPBE, 25% in BEEF-vdW and 30% in r²SCAN+rVV10. Those on a lattice site were off by 0.70 eV (50%) and 0.75 eV (79%), against measurements that we had marked beforehand as weak.", "In random samples, the differences between a case's states and tops moved by a mean 0.01 eV (1% of their mean size) and at most 0.10 eV, in 174 cases, with two more k-points each way in rev-vdW-DF2. Lone atoms' formation energies then moved by a mean 0.01 eV (1% of their mean size) and at most 0.14 eV, in 171 cases. The Bader charges' grid wasn't tested.", "Our DFT code, a second code with its own datasets, differed on the energies between states and tops by a mean 0.02 eV (1% of their mean size) and at most 0.14 eV, in 122 cases, and in r²SCAN+rVV10 by a mean 0.02 eV (1% of their mean size) and at most 0.15 eV, in 122 cases. It didn't repeat the formation energies.", "On lattice sites, a larger slab moved those differences in rev-vdW-DF2 by a mean 0.11 eV (13% of their mean size) and at most 0.53 eV, in 18 cases, and the formation energies by a mean 0.09 eV (5% of their mean size) and at most 0.59 eV, in 20 cases.", "Between the atoms, a larger slab moved those differences in rev-vdW-DF2 by a mean 0.08 eV (4% of their mean size) and at most 0.37 eV, in 9 cases, and the formation energies by a mean 0.05 eV (4% of their mean size) and at most 0.20 eV, in 9 cases.", "With three times the starts, on the same potential, 1 of 119 states and 1 of 15 tops were new or over 0.05 eV lower."], "sites": [{"site_under_the_outermost_atoms_Å": 1.3, "the_guest_lies": "in the site", "formation_energy_eV": {"rev-vdW-DF2": 0.12, "RPBE": 0.07, "BEEF-vdW": 0.04, "r²SCAN+rVV10": 0.06, "range": "0.08 eV, of values near zero", "signs": "agree"}, "energy_over_that_at_4.0_Å_eV": {"rev-vdW-DF2": -0.04, "RPBE": -0.06, "BEEF-vdW": -0.04, "r²SCAN+rVV10": -0.05, "range": "0.02 eV, of values near zero", "signs": "agree"}, "in_rev-vdW-DF2": {"move_off_the_site_Å": 0.1, "height_over_the_clean_face's_outermost_atoms_Å": -1.35, "nearest_neighbours_Å": {"Al": [2.63, 2.71, 2.71, 2.83, 2.83, 2.83, 2.83, 2.87, 2.87, 2.87, 2.87]}, "bader_charge_e": -1.37, "largest_move_of_a_film_atom_Å": 0.08, "it_and_its_neighbours_Å": "Mo 0.00 0.00 -1.35; Al 0.00 0.00 -3.98; Al 2.39 1.26 -1.16; Al -2.39 -1.26 -1.16; Al 2.17 -1.25 -0.04; Al 0.19 2.50 -0.04; Al -0.19 -2.50 -0.04; Al -2.17 1.25 -0.04; Al -2.20 1.28 -2.67; Al 0.18 2.54 -2.67; Al -0.18 -2.54 -2.67; Al 2.20 -1.28 -2.67"}}, {"site_under_the_outermost_atoms_Å": 4.0, "the_guest_lies": "in the site", "formation_energy_eV": {"rev-vdW-DF2": 0.16, "RPBE": 0.13, "BEEF-vdW": 0.08, "r²SCAN+rVV10": 0.11, "range": "0.08 eV, 67% of their mean size", "signs": "agree"}, "in_rev-vdW-DF2": {"move_off_the_site_Å": 0.02, "height_over_the_clean_face's_outermost_atoms_Å": -4.05, "nearest_neighbours_Å": {"Al": [2.67, 2.69, 2.69, 2.86, 2.86, 2.86, 2.86, 2.86, 2.89, 2.89, 2.89, 2.89]}, "bader_charge_e": -1.44, "largest_move_of_a_film_atom_Å": 0.08, "it_and_its_neighbours_Å": "Mo 0.00 0.00 -4.05; Al 0.00 0.00 -6.72; Al 2.38 1.26 -3.99; Al -2.38 -1.26 -3.99; Al 0.18 2.53 -5.36; Al -0.18 -2.53 -5.36; Al -2.20 1.27 -5.36; Al 2.20 -1.27 -5.36; Al 0.00 0.00 -1.19; Al -2.20 1.27 -2.67; Al -0.19 -2.53 -2.67; Al 2.20 -1.27 -2.67; Al 0.19 2.53 -2.67"}}], "run_times": ["rev-vdW-DF2 single points on a crystal at several volumes in VASP, 3 runs (1 to 4 atoms): 353 to 546 s each on 16 vCPUs (AMD EPYC).", "RPBE single points on a crystal at several volumes in VASP, 3 runs (1 to 4 atoms): 25 to 63 s each on 16 vCPUs (AMD EPYC).", "BEEF-vdW single points on a crystal at several volumes in VASP, 3 runs (1 to 4 atoms): 420 to 553 s each on 16 vCPUs (AMD EPYC).", "r²SCAN+rVV10 single points on a crystal at several volumes in VASP, 3 runs (1 to 4 atoms): 94 to 242 s each on 16 vCPUs (AMD EPYC).", "a search with the learned potential PET-MAD, 3 runs (54 atoms): 29 to 46 s each on 16 vCPUs (AMD EPYC, Intel Xeon).", "rev-vdW-DF2 relaxation of a slab in VASP, with the learned potential PET-MAD choosing the steps, 4 runs (54 atoms): 399 to 758 s each on 16 vCPUs (AMD EPYC, Intel Xeon).", "rev-vdW-DF2 single point on a slab in VASP, with Bader's charges by critic2, 3 runs (54 atoms): 524 to 1,061 s each on 16 vCPUs (AMD EPYC).", "RPBE, BEEF-vdW and r²SCAN+rVV10 single points on a slab in VASP, 2 runs (54 atoms): 1,783 to 2,364 s each on 16 vCPUs (AMD EPYC).", "rev-vdW-DF2 test for spin in VASP, 3 runs (54 atoms): 953 to 1,371 s each on 16 vCPUs (AMD EPYC).", "RPBE, BEEF-vdW and r²SCAN+rVV10 single points on a slab in VASP (54 atoms): 1,578 s on 32 vCPUs (AMD EPYC)."]}